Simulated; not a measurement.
{"formula": "ScWN3", "space_group": "P2_1/m", "property": "point defect", "of": {"defect": "interstitial H"}, "method": {"name": "r²SCAN supercell at one k-point, searched from several starting structures in PBEsol, corrected for its size, and set against HSE06's band edges", "program": "VASP 6.6.1, with our DFT code for the band edges and the permittivity, and pydefect 0.10.1 for the correction", "known_error": "Hydrogen's levels were 0.07 eV from measured ones on average in eight semiconductors; formation energies were 0.5 eV off for Schottky and Frenkel pairs, nearly all in halides, and a like calculation of neutral oxygen vacancies was 0.8 eV off."}, "notes": ["Charges from +1 to −1 were calculated, in a supercell of 80 atoms whose images lie 10.6 Å apart. There, at one mean-value k-point, away from Γ, VASP relaxed eleven defect structures with PBEsol, and then, with r²SCAN, the best at each charge that the defect held. A relaxation stops, often at its first step in the second functional, once it is predicted to gain under 4 meV more in the first or 8 meV in the second, and that gain is counted. One that runs out of steps may have up to 50 meV left. The size correction (after Kumagai and Oba) uses a static permittivity of 14 to 24 by axis.", "The remaining notes are on the crystal's structure and ground state.", "The gap in r²SCAN is typically 20 to 30% too narrow, by our tests."], "caution": "Some of these results are doubtful; see the notes after them.", "values": {"host_band_gap_eV": 2.58, "stable_charges": [1, -1], "further_charges_may_be_stable": true, "transition_levels": [{"charges": "+1/-1", "above_valence_band_eV": 2.49, "below_conduction_band_eV": 0.09}], "formation_energy_with_fermi_level_at_valence_band_top_eV": {"+1": -1.17, "-1": 3.82}, "formation_energy_with_fermi_level_in_mid_gap_eV": 0.12, "growth_for_these_energies": {"favours_the_defect": "most", "chemical_potentials_from_elements_at_0_K_eV": {"H": -0.71}, "in_equilibrium_with": ["H₂ gas at 1000 K and 1 bar"]}}, "structure": {"cell": {"a": 5.319, "b": 3.466, "c": 7.907, "beta": 107.91}, "sites": [["Sc", "2e", 0.0291, 0.25, 0.3276], ["W", "2e", 0.4823, 0.25, 0.8165], ["N", "2e", 0.2062, 0.25, 0.606], ["N", "2e", 0.6291, 0.25, 0.1129], ["N", "2e", 0.783, 0.25, 0.759]], "relaxed_in": "r²SCAN", "starting_structure": "a calculated one from the Open Quantum Materials Database"}, "ground_state": {"method": "r²SCAN", "program": "our DFT code", "energy_above_hull_meV_per_atom": 4, "magnetic_order": "none"}, "notes_on_the_results": {"notes": ["Aligned by the mean electrostatic potential, HSE06's valence-band top lies 0.43 eV below r²SCAN's, and its conduction-band bottom 0.34 eV above r²SCAN's, whose gap is 1.81 eV with the supercell's settings. These values leave out spin–orbit coupling, which hardly changes the ground state's gap. Unless it is said below, a deep level stays put while those edges move, so its depth changes by that edge's shift.", "The level (+1/−1) takes more than one electron at once, but there the charge 0 lies 0.06 eV higher by a hydrogen-like estimate, so near that a negative U isn't shown.", "At a charge of +1, it has 1 N at 1.03 Å. At a charge of −1, it has 2 W at 1.95 to 2.00 Å, 1 Sc at 2.11 Å and 3 N at 2.24 to 2.32 Å.", "H₂ is taken as no richer than at 1000 K and 1 bar, and all else is at 0 K. With the Fermi level less than 1.17 eV above the valence-band top its energy is below zero, so it would form until it had pushed the Fermi level back.", "The level (+1/−1) lies inside r²SCAN's own conduction band, and would leave the gap if it moved with that edge to HSE06's. The level (+1/−1) lies so near the conduction-band bottom that the charge −1 may not be stable. Only its likeliest places were calculated, so a lower one may have been missed. Only the nearest neighbours are listed, so longer bonds may be left out. HSE06 often makes so wide a gap too narrow, by a few tenths of an eV or, in the widest, by over 2 eV, so levels may lie further from one edge or both than is given, and one just inside the true gap may be missed. The edges' error also passes into the formation energies of charged states, and of those with a shallow or localised carrier."]}, "run_times": {"this_property": ["Our DFT code, r²SCAN single point (10 atoms, 72 k-points): 7 s on 4 vCPUs (AMD EPYC).", "Our DFT code, HSE06 single point with band energies (10 atoms, 72 k-points, bands at 4 k-points): 72 s on 16 vCPUs (AMD EPYC).", "Our DFT code, r²SCAN single point with band energies (10 atoms, 150 k-points, bands at 4 k-points): 8 s on 4 vCPUs (AMD EPYC).", "Our DFT code, r²SCAN DFPT Γ-point phonons, permittivity and Born charges with their ground state (10 atoms, 120 k-points, further k-points of its own for the field's response): 31 s on 16 vCPUs (AMD EPYC).", "pydefect, finite-size charge corrections, 12 runs: 2 to 4 s each on 4 vCPUs (Intel Xeon), summing to 29 s.", "Its runs, timed or not, include those on the perfect crystal, and any on an element, but not those behind its hull of competing phases."]}}